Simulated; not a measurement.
{"material": "A free film of polar orthorhombic (Pca2₁) HfO2 with (001) faces, 6 layers of cations thick, at its crystal's own lattice, with 1 × (H2O taken up) on each face of the cell, with 1 × (H⁺ taken off on the polarisation's positive face and H⁺ added on its negative one) in the cell", "series": ["A free film of polar orthorhombic (Pca2₁) HfO2 with (001) faces, 6 layers of cations thick, at its crystal's own lattice, with n × (H2O taken up) on each face of the cell, with 1 × (H⁺ taken off on the polarisation's positive face and H⁺ added on its negative one) in the cell. What changes is the number n.", "A free film of polar orthorhombic (Pca2₁) HfO2 with (001) faces, 6 layers of cations thick, at its crystal's own lattice, with 1 × (H2O taken up) on each face of the cell. What changes is what cancels the polarisation's bound charge.", "A free film of a compound in the phase polar orthorhombic (Pca2₁) with (001) faces, 6 layers of cations thick, at its crystal's own lattice, with 1 × (H2O taken up) on each face of the cell, with 1 × (H⁺ taken off on the polarisation's positive face and H⁺ added on its negative one) in the cell. What changes is the compound."], "method": "Plane-wave PAW DFT in VASP 6.6.1, with static nuclei and a 600 eV cutoff, on a neutral periodic film of Hf12O26H4 with 14 Å of vacuum and a dipole correction. It was cut from the crystal's r²SCAN+rVV10 structure (indexed on a cell of 5.225, 5.015 and 5.038 Å at 90.0°, 90.0° and 90.0°), with a face of 5.015 × 5.225 Å at 90.0°. Energies are on a 2×2 k-mesh that is shifted off Γ. Levels are on a 2×2 one with Γ, which can miss a band's edge, and so are HSE06's energies, as differences from r²SCAN+rVV10's. One-shot HSE06 is HSE06's energy and levels on r²SCAN+rVV10's orbitals, without self-consistency. There is no vibrational energy, substrate or electrode. The learned potential PET-MAD, with an electrostatic term of ours, relaxed 906 arrangements of a face on 1 cut of the crystal, with the inside held, and then 40 whole films. With its steps, r²SCAN+rVV10 relaxed 3 structures, and this is the lowest that keeps the phase. The others ended +0.11 and +0.15 eV from it. No larger cell was searched, and no other phase unless the film fell into it. Every atom was free, with no symmetry. The other functionals' values are single points on that structure and on its crystal's. By our own marks, a film keeps its phase if at most a twentieth of its middle layers' bonds break, as few are new, and as vectors they lie within 0.35 Å of the crystal's on average. A bond that moves by over 1.2 Å counts as broken.", "known_errors": ["We have no measured energy for this sort of ending.", "The crystals' ionisation energies in HSE06, one-shot or self-consistent, against 9 from photoemission on oxides and GaN: 7% off on average (our mark is 10%), and 3 are too large in size; the changes between them are 71% off (mark 50%), and 24 of 27 go the right way. This missed our marks.", "A search with twice the effort, from another seed, found a lower form, by over 0.02 J/m², in 3 of 34 films with an ending or moved ions that keep their phase. The largest gain was 0.09 J/m², or 8% of their mean surface energy.", "The records give the forms so found, but a film with no such start may have missed as much.", "With hydrogen on the faces, the levels depend on which of several nearly tied arrangements is lowest. In 33 of our first 94 watered films with several forms, those within 0.1 eV of each other differed by over 0.5 eV in the vacuum's step, and by up to 1.9 eV, or 30% of an ionisation energy.", "In PBEsol, Quantum ESPRESSO's energies for each area differ from VASP's by 1.1% on average, in 82 of our bare films.", "On average over the 348 of our bare HfO2 films that had both, one-shot HSE06 differs from self-consistent HSE06 by 0.3% in the energy for each area, +0.05 eV (+0.6%) in the ionisation energy and +0.13 eV (+2.5%) in the gap.", "Another code, our DFT code, with its own PAW files, puts the polar, antipolar and tetragonal crystals' r²SCAN+rVV10 energies over the monoclinic's within 2.1 meV per cation of VASP's, and within 3.5%."], "doubts": ["Some of these results are doubtful; see the notes after them."], "thickness_at_the_crystal's_density_nm": 1.51, "r²SCAN+rVV10_phase": "Of the 42 bonds that its middle has as cut, it has broken 0, and it has made 0 new. As vectors they lie 0.05 Å from the crystal's. The coordination there is 6.8. So it keeps its phase.", "energies": {"about": "The film's energy over that of its crystal and the gases, for the area of its two faces, so it's their mean. The cell takes up 2 H2O, as free molecules at 0 K.", "surface_energy_J_per_m2": {"r²SCAN+rVV10": 0.913, "r²SCAN": 0.76, "PBEsol": 0.688, "LDA": 0.663, "one-shot HSE06": 0.734, "HSE06": 0.728, "spread_as_percent_of_the_main_value": 27}, "the_compound's_usual_phase": "monoclinic (P2₁/c)", "the_film's_energy_over_that_phase's_crystal_and_the_gases_meV_per_cation": {"r²SCAN+rVV10": 293.5, "r²SCAN": 268.9, "PBEsol": 247.4, "LDA": 229.3, "one-shot HSE06": 272.0, "HSE06": 270.8}, "its_own_crystal's_part_of_that_meV_per_cation": {"r²SCAN+rVV10": 44.8, "r²SCAN": 61.7, "PBEsol": 60.0, "LDA": 48.6, "one-shot HSE06": 71.9, "HSE06": 72.4}, "coverage": "3.82 × (H2O taken up) per nm²", "energy_of_the_change_from_the_bare_film_eV": {"for": "the whole cell", "r²SCAN+rVV10": -3.199, "r²SCAN": -2.647, "PBEsol": -2.649, "LDA": -3.755, "one-shot HSE06": -2.121, "HSE06": -2.12, "methods_agree_on_the_sign": "yes"}}, "r²SCAN+rVV10_stress": {"about": "The film's stress beyond its crystal's, as the mean of its two faces. It's positive where a face would shrink, and x is along the cell's first axis.", "surface_stress_N_per_m": {"xx": 0.81, "yy": -0.43, "xy": 2.37}}, "r²SCAN+rVV10_polarisation": {"the_crystal's_bound_charge_by_formal_charges": "0.91 e on each face of the cell (56 μC/cm²), positive on the bottom", "opposite_charge_of_the_moved_ions_e": 1, "cations'_mean_shift_against_the_anions_along_x_y_and_the_normal_A": {"in_the_crystal": [0.0, 0.0, -0.287], "in_the_film's_middle": [-0.002, -0.001, -0.315]}, "about_that_shift": "The film's is the crystal's, plus the mean change in each middle cation's offset from the centre of the 8 anions that are its nearest in the unstrained crystal.", "that_shift_in_the_middle_along_the_crystal's_as_percent_of_it": 110}, "levels_eV": {"the_top's_vacuum_over_the_bottom's": {"r²SCAN+rVV10": -1.23, "r²SCAN": -1.22, "PBEsol": -1.25, "LDA": -1.3, "HSE06": -1.29}, "about_the_edges": "Against the vacuum beside each face. The film's own edges are its last filled and first empty levels, wherever in the film they lie. The crystal's edges are those of the bulk, placed by the mean potential at the middle layers' cations, so they leave out surface states and confinement.", "the_film's_own_edges": {"r²SCAN+rVV10": {"top": {"ionisation_energy": 5.77, "electron_affinity": 1.26}, "bottom": {"ionisation_energy": 7.0, "electron_affinity": 2.5}, "gap": 4.51}, "one-shot HSE06": {"top": {"ionisation_energy": 6.53, "electron_affinity": 0.84}, "bottom": {"ionisation_energy": 7.77, "electron_affinity": 2.08}, "gap": 5.69}, "HSE06": {"top": {"ionisation_energy": 6.48, "electron_affinity": 0.86}, "bottom": {"ionisation_energy": 7.77, "electron_affinity": 2.15}, "gap": 5.62}}, "the_crystal's_edges": {"r²SCAN+rVV10": {"top": {"ionisation_energy": 5.7, "electron_affinity": 0.7}, "bottom": {"ionisation_energy": 6.94, "electron_affinity": 1.94}, "gap": 5.01}, "one-shot HSE06": {"top": {"ionisation_energy": 6.46, "electron_affinity": 0.19}, "bottom": {"ionisation_energy": 7.7, "electron_affinity": 1.43}, "gap": 6.27}, "HSE06": {"top": {"ionisation_energy": 6.4, "electron_affinity": 0.22}, "bottom": {"ionisation_energy": 7.69, "electron_affinity": 1.52}, "gap": 6.18}}}, "r²SCAN+rVV10_structure": {"about": "Coordinations are Hoppe's effective ones, with their weighted bond lengths. An anion's charge is Bader's, with its hydrogens'. A face's anions are those down to 1.2 Å under its outer layer of cations.", "space_group_within_0.05_A": "P1", "its_cut_leaves_two_like_faces": false, "the_crystal": {"coordination": 6.8, "bond_A": 2.131, "bader_charge_e": 2.66, "anions": ["4 O on 3 cations at 2.10 Å, -1.32 e", "4 O on 4 cations at 2.17 Å, -1.34 e"]}, "layers_of_cations_from_the_top": {"coordination": [6.3, 6.7, 6.8, 6.8, 6.8, 5.5], "bond_A": [2.111, 2.132, 2.131, 2.131, 2.133, 2.077], "bader_charge_e": [2.66, 2.66, 2.66, 2.66, 2.66, 2.62]}, "spacings_between_them_A": [2.499, 2.52, 2.507, 2.504, 2.42], "their_changes_from_the_crystal's_percent": [-0.8, 0.1, -0.5, -0.6, -4.0], "each_face's_anions_and_any_foreign_ones_inside": {"top": ["2 O on 3 cations at 2.11 Å, -1.32 e", "1 OH on 1 cation at 2.04 Å, -0.69 e", "2 OH on 2 cations at 2.17 Å, -0.68 e"], "bottom": ["2 O on 2 cations at 1.99 Å, -1.28 e", "1 O on 4 cations at 2.20 Å, -1.36 e", "1 OH on 2 cations at 2.23 Å, -0.70 e"]}, "cell_A": [[5.015, 0.0, 0.0], [0.0, 5.225, 0.0], [0.0, 0.0, 30.5]], "fractional_positions": {"H": "0.8550 0.0042 0.7699; 0.5625 0.4186 0.7485; 0.2844 0.9167 0.7365; 0.2874 0.3938 0.2301", "O": "0.9473 0.0001 0.7423; 0.4893 0.3160 0.7253; 0.4287 0.8108 0.7242; 0.9252 0.3609 0.6641; 0.0538 0.8573 0.6587; 0.4515 0.2338 0.6436; 0.5449 0.7337 0.6432; 0.0807 0.6226 0.5797; 0.9294 0.1292 0.5794; 0.4640 0.2613 0.5609; 0.5475 0.7594 0.5607; 0.0831 0.8691 0.4984; 0.9292 0.3674 0.4976; 0.4624 0.2332 0.4783; 0.5492 0.7340 0.4774; 0.0886 0.6194 0.4177; 0.9239 0.1197 0.4161; 0.4602 0.2562 0.3965; 0.5497 0.7565 0.3937; 0.9064 0.3893 0.3385; 0.0887 0.8764 0.3384; 0.4410 0.2395 0.3158; 0.5349 0.7377 0.3074; 0.8804 0.0989 0.2682; 0.0715 0.6299 0.2537; 0.4307 0.2663 0.2335", "Hf": "0.7258 0.0291 0.6866; 0.2734 0.5352 0.6801; 0.7392 0.4630 0.6018; 0.2671 0.9641 0.6011; 0.7364 0.0298 0.5189; 0.2746 0.5291 0.5186; 0.2717 0.9630 0.4366; 0.7388 0.4603 0.4366; 0.2716 0.5300 0.3556; 0.7298 0.0327 0.3534; 0.2390 0.9688 0.2754; 0.7442 0.4458 0.2750"}}, "notes_on_the_results": {"doubts": ["The bare film leaves this phase, so the energy of the change from it includes that, and is only rough. "]}, "run_times": ["a crystal's r²SCAN+rVV10 relaxation in VASP, with steps from PET-MAD (12 atoms): 430 s on 8 vCPUs (AMD EPYC).", "a search of the faces with the learned potential PET-MAD, 5 runs (36 to 42 atoms): 223 to 597 s each on 16 vCPUs (AMD EPYC, Intel Xeon).", "a film's r²SCAN+rVV10 relaxation in VASP, with steps from PET-MAD, 13 runs (36 to 42 atoms): 277 to 2,202 s each on 16 vCPUs (AMD EPYC, Intel Xeon).", "relaxations with the learned potential PET-MAD, 2 runs (36 to 42 atoms): 35 to 85 s each on 8 vCPUs (AMD EPYC, Intel Xeon).", "a film's single points in VASP, in r²SCAN+rVV10, r²SCAN, PBEsol and the LDA, with Bader's charges by critic2, 2 runs (36 to 42 atoms): 471 to 592 s each on 16 vCPUs (AMD EPYC, Intel Xeon).", "a film's one-shot HSE06 single point in VASP, after one in r²SCAN+rVV10, 2 runs (36 to 42 atoms): 302 to 448 s each on 16 vCPUs (AMD EPYC).", "a film's HSE06 single point in VASP, after one in r²SCAN+rVV10, 2 runs (36 to 42 atoms): 1,267 to 2,132 s each on 32 vCPUs (AMD EPYC).", "a crystal's single points in VASP, in r²SCAN+rVV10, r²SCAN, PBEsol and the LDA, with Bader's charges by critic2, 2 runs (12 atoms): 144 to 257 s each on 8 vCPUs (AMD EPYC).", "a crystal's one-shot HSE06 single point in VASP, after one in r²SCAN+rVV10, 3 runs (12 atoms): 109 to 135 s each on 8 vCPUs (AMD EPYC).", "a crystal's HSE06 single point in VASP, after one in r²SCAN+rVV10 (12 atoms): 427 s on 16 vCPUs (AMD EPYC).", "a crystal's HSE06 single point in VASP, after one in r²SCAN+rVV10, 2 runs (12 atoms): 583 to 599 s each on 32 vCPUs (AMD EPYC).", "a crystal's r²SCAN+rVV10 relaxation in VASP, with steps from PET-MAD (12 atoms): 473 s on 16 vCPUs (AMD EPYC).", "a crystal's single points in VASP, in r²SCAN+rVV10, r²SCAN, PBEsol and the LDA, with Bader's charges by critic2 (12 atoms): 176 s on 16 vCPUs (AMD EPYC).", "a film's relaxation in VASP, with steps from PET-MAD, with no result: 3,354 s on 16 vCPUs (Intel Xeon).", "a molecule's r²SCAN+rVV10 relaxation in VASP, and its single points in the other functionals (3 atoms): 457 s on 16 vCPUs (AMD EPYC)."]}